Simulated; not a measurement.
{"formula": "PbCuAsO4", "space_group": "P-1", "property": "elastic stiffness", "method": {"name": "r²SCAN, from the stresses under strains of about 1% with the atoms relaxed, at 0 K", "program": "dft", "known_error": "In our tests of r²SCAN on semiconductors and insulators without moments, the bulk modulus was typically 6% from the measured one (167 crystals), and the shear modulus 4%, mostly too high (57)."}, "notes": ["The constants are the independent ones, in Voigt's notation, with x along a and y in the plane of a and b.", "The first three moduli are a polycrystal's, as Hill's means of Reuss's and Voigt's bounds, and they give the sound speeds and the Debye temperature. The hydrostatic bulk modulus is a single crystal's, in the limit of zero pressure. The minimum conductivity is Cahill's estimate of what vibrations alone would carry in the same solid fully disordered, at high temperature, and isn't the crystal's.", "An elastically stable crystal can still have unstable vibrations.", "The values leave out spin–orbit coupling.", "The remaining notes are on the crystal's structure and ground state.", "r²SCAN binds monovalent Cu in oxides too weakly against divalent Cu and the metal, by about 0.1 eV for each Cu atom in our test against measurement. So it makes Cu₂O unstable against CuO and Cu, though the real one is stable.", "r²SCAN puts Cu's and Ag's filled d levels too high, so such a compound's gap is typically 0.8 to 1.5 eV too narrow, and can close.", "With spin–orbit coupling a gap in r²SCAN is usually too narrow, so it needn't be nearer the real one than the gap without."], "caution": "Some of these results are doubtful; see the notes after them.", "values": {"bulk_modulus_GPa": 32.1, "shear_modulus_GPa": 17.9, "young_modulus_GPa": 45.3, "poisson_ratio": 0.26, "elastically_stable": true, "elastic_constants_GPa": {"C11": 74.5, "C12": 37.3, "C13": 26.7, "C22": 70.2, "C23": 15.0, "C33": 60.1, "C44": 13.1, "C55": 24.9, "C66": 30.3, "C14": -2.9, "C15": 13.2, "C16": -4.6, "C24": -2.3, "C25": 1.1, "C26": -11.6, "C34": -16.6, "C35": 22.9, "C36": -0.4, "C45": -6.4, "C46": -0.8, "C56": 2.0}, "density_g_per_cm3": 6.34, "hydrostatic_bulk_modulus_GPa": 24.0, "bulk_modulus_bounds_GPa": [24.0, 40.3], "shear_modulus_bounds_GPa": [13.8, 22.0], "universal_anisotropy_index": 3.7, "bulk_over_shear_modulus": 1.79, "young_moduli_along_x_y_z_GPa": [45.3, 46.7, 25.4], "linear_compressibilities_along_x_y_z_per_TPa": [4.48, 7.94, 29.4], "longitudinal_sound_speed_km_per_s": 2.97, "transverse_sound_speed_km_per_s": 1.68, "mean_sound_speed_km_per_s": 1.87, "debye_temperature_K": 224, "minimum_lattice_thermal_conductivity_W_per_m_K": 0.57}, "structure": {"cell": {"a": 4.865, "b": 5.847, "c": 7.996, "alpha": 78.23, "beta": 74.97, "gamma": 84.06}, "sites": [["Pb", "2i", 0.0645, 0.2917, 0.3203], ["Cu", "2i", 0.377, 0.809, 0.9945], ["As", "2i", 0.4231, 0.2007, 0.6853], ["O", "2i", 0.2249, 0.3727, 0.5604], ["O", "2i", 0.2354, 0.9664, 0.8088], ["O", "2i", 0.2702, 0.9059, 0.4368], ["O", "2i", 0.4907, 0.3672, 0.8213]], "relaxed_in": "r²SCAN", "starting_structure": "a calculated one from the Materials Project"}, "ground_state": {"method": "r²SCAN", "program": "dft", "energy_above_hull_meV_per_atom": 5, "magnetic_order": "none"}, "notes_on_the_results": {"notes": ["The crystal is so anisotropic that its polycrystal's moduli are only a rough guide."]}, "run_times": {"this_property": ["r²SCAN relaxation in a fixed cell for the elastic constants, 5 runs (14 atoms, 90 k-points): from 26 s (3 steps) to 54 s (6 steps) on 4 vCPUs, summing to 2.9 min.", "r²SCAN relaxation in a fixed cell for the elastic constants, 7 runs (14 atoms, 90 k-points): from 14 s (7 steps) to 26 s (6 steps) on 16 vCPUs (AMD EPYC), summing to 2.3 min.", "r²SCAN relaxation in a fixed cell for the elastic constants (14 atoms, 90 k-points, 5 steps): 4 s on one H100 GPU.", "Together these used 49 vCPU-minutes and 4 s of an H100."]}}